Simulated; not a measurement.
{"formula": "CaNi3Ge2", "space_group": "P6/mmm", "property": "optical response and colour of a metal", "method": {"name": "r²SCAN", "program": "dft", "known_error": "In our tests on 21 metals, its reflectance near 633 nm missed the measured one by 4 percentage points in the median, but by 19 to 28 in copper, TiN and AuAl₂, and in an earlier test by 38 in VN."}, "notes": ["The spectrum is that of independent particles, without local fields or spin–orbit coupling. The free electrons' damping isn't calculated, but taken as 0.1 eV. The transitions between bands are smeared by 0.1 eV, and their lifetimes, which would smooth peaks and dips, are left out.", "A reflectance is a flat surface's at normal incidence, and the colour is that of its mirror reflection in daylight. They and ε are means over polarisations. The film is free-standing and has that mean ε, and the sunlight is AM1.5G. The sphere is far smaller than the wavelength, and a value for a range is a mean over photon energy.", "The lowest plasmon is taken as the first energy at which ε₁ rises through zero with an ε₂ under 2, or under 5 if that zero is sharp. The strongest peak of energy loss can lie far higher. Over 8 eV ε₁ often grazes zero, so the plasmon can be many eV wide, and another zero could have counted. Its energy hasn't been tested against measurement."], "caution": "The crystal's structure or ground state is in some doubt; see the notes after the results.", "structure": {"cell": {"a": 5.297, "c": 3.669}, "sites": [["Ca", "1a", 0, 0, 0], ["Ni", "3g", 0.5, 0, 0.5], ["Ge", "2c", "1/3", "2/3", 0]], "relaxed_in": "r²SCAN", "starting_structure": "a calculated one from the Alexandria database"}, "values": {"unscreened_plasma_energy_of_free_electrons_eV": 4.98, "least_unscreened_plasma_energy_over_polarisations_eV": 3.79, "polarisation_of_plasmon_and_onset": "along c", "lowest_plasmon_eV": 16.36, "interband_onset_eV": null, "reflectance_percent": {"450 nm": 41, "550 nm": 47, "633 nm": 54, "650 nm": 55}, "permittivity_at_633_nm": {"ε1": -4.7, "ε2": 12}, "interband_ε2": {"0.5 eV": 54, "0.75 eV": 34, "1 eV": 33, "1.25 eV": 22, "1.5 eV": 13, "2 eV": 11, "3 eV": 7.7, "5 eV": 7.3}, "plasmonic_quality_−ε1/ε2_at_633_nm": 0.4, "colour_CIELAB": {"L*": 74, "a*": 1, "b*": 7, "C*": 7}, "sunlight_absorbed_by_an_opaque_piece_percent": 42, "daylight_through_a_10_nm_film_percent": 38, "width_of_hyperbolic_range_eV": 0.0, "absorption_of_a_small_sphere_in_water_um2_per_um3": {"400 to 700 nm": 23, "700 to 1350 nm": 6.9}, "mean_interband_ε2_from_800_to_2500_nm": 30}, "ground_state": {"method": "r²SCAN", "program": "dft", "energy_above_hull_meV_per_atom": 41, "magnetic_order": "none"}, "notes_on_the_results": {"notes": ["The free electrons' plasma energy is 4.98 eV (3.8 across c and 6.8 along c). The plasmon is given for light polarised along c, where the crystal conducts best. That polarisation's ε₁ first rises through zero at 3.54 eV, but with an ε₂ of 6.9 that is too damped to count as a plasmon. The lowest zero that is sharp, or has little loss, is the plasmon at 16.36 eV.", "Up to 8 eV, the mean ε₂ of the transitions between bands has a local peak of 11 at 4.1 eV. For light polarised along c, the ε₂ of the transitions between bands is already over 1 at 0.3 eV, the lowest energy that is looked at, so no onset is given. A clear window, in which it stays under 1 just above the plasmon, is looked for only where the plasmon lies under 5 eV.", "At 633 nm, by axis, ε is −2.2 + 11i across c and −9.8 + 14i along c. Depending on the polarisation, it reflects 48% across c and 65% along c, a contrast of 17 points.", "Between 0.5 and 5 eV, a small sphere of it in water absorbs with its most prominent peak at 3.12 eV, where its cross-section for each volume is 34 μm² per μm³ and ε is −2.9 + 7.7i for the polarisation that absorbs most. By 5 eV that cross-section has risen further, to 60. The sphere's plasmon needs ε₁ near −3.5 and a small ε₂.", "From 4.08 eV to 5.48 eV, ε₁ is negative for one polarisation and positive for another, and that is the widest of several such stretches. But to count as hyperbolic it has to be larger in size than ε₂ in both, and no such range is 0.05 eV wide. Within that stretch it comes nearest at 4.20 eV, where ε is 2.3 + 9.8i across c and −2.9 + 12i along c.", "The remaining notes are on the crystal's structure and ground state.", "The crystal lies 41 meV per atom above another structure of this formula, one built by analogy with a form of SrNi₃Ge₂, in space group P6_3/mmc."]}, "run_times": {"this_property": ["r²SCAN single point with independent-particle optics (6 atoms, 768 k-points, 96 bands, k·p interpolation between the k-points): 48 s on 4 vCPUs (AMD EPYC)."]}}